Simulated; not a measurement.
{"formula": "Sc5ZnGa4", "space_group": "P4/mmm", "property": "relaxed structure and formation energy", "method": {"name": "r²SCAN", "program": "dft", "known_error": "On alloys and other crystals with few anions or none in our tests, it missed measured formation enthalpies by 0.05 eV per atom and volumes by 1.5% on average. Its competing phases and elements may have used any of our builds. Put on one zero, their energies agreed within 0.13 meV per atom in nine of ten, but about one magnetic run in fifty ended in another state."}, "notes": ["A learned potential took the relaxation's first steps, and DFT finished it. No distortion of lower symmetry was looked for, except any that an order of spins or orbitals brings, so the crystal may be unstable against one.", "The hull is built from a list of measured and predicted phases of these elements, in the same method. Most of those were relaxed by a learned potential and then loosely by DFT, which in a few left the potential's cell as it was.", "In our tests the cohesive energies of 22 transition metals missed by 0.4 eV per atom on average, and a compound carries its elements' errors in proportion.", "The states at the Fermi level are averaged over about 0.1 eV.", "A label such as Sc1 counts that element's sites, in the structure's order.", "The formation energy is relative to hcp Sc (ferromagnetic in r²SCAN, unlike the real metal; the moments lower that metal by about 40 meV per Sc atom), hcp Zn and α-Ga.", "Our list of phases has no other structure of this formula, so none was compared."], "structure": {"cell": {"a": 3.337, "c": 16.663}, "sites": [["Sc", "1a", 0, 0, 0], ["Sc", "2g", 0, 0, 0.2007], ["Sc", "2g", 0, 0, 0.4015], ["Zn", "1d", 0.5, 0.5, 0.5], ["Ga", "2h", 0.5, 0.5, 0.1005], ["Ga", "2h", 0.5, 0.5, 0.303]], "relaxed_in": "r²SCAN", "before_relaxation": {"source": "a calculated one from the Alexandria database", "space_group": "P4/mmm", "cell": {"a": 3.346, "c": 16.833}, "sites": [["Sc", "1a", 0, 0, 0], ["Sc", "2g", 0, 0, 0.2011], ["Sc", "2g", 0, 0, 0.402], ["Zn", "1d", 0.5, 0.5, 0.5], ["Ga", "2h", 0.5, 0.5, 0.1006], ["Ga", "2h", 0.5, 0.5, 0.3031]]}}, "values": {"formation_energy_eV_per_atom": -0.598, "energy_above_hull_meV_per_atom": 45, "cohesive_energy_eV_per_atom": 3.89, "band_gap_eV": 0.0, "states_at_fermi_level_per_eV_per_atom": 0.47, "unenhanced_sommerfeld_coefficient_mJ_per_K2_per_mol_of_atoms": 1.12, "density_g_per_cm3": 5.09, "volume_Å3_per_atom": 18.56, "magnetic_order": "none", "dimensions_of_bonding": 3, "is_polar": false, "nearest_neighbours_Å": {"Sc–Ga": 2.87, "Sc–Zn": 2.87}, "neighbours": {"Sc1": "8 Ga at 2.89 Å and 6 Sc at 3.34 Å", "Sc2": "8 Ga (4 at 2.89 and 4 at 2.91 Å) and 6 Sc (5 at 3.34 and 1 at 3.35 Å)", "Sc3": "4 Ga at 2.87 Å, 4 Zn at 2.87 Å and 6 Sc (1 at 3.28, 4 at 3.34 and 1 at 3.35 Å)", "Zn": "8 Sc at 2.87 Å, 2 Ga at 3.28 Å and 4 Zn at 3.34 Å", "Ga1": "8 Sc at 2.89 Å and 6 Ga (4 at 3.34, 1 at 3.35 and 1 at 3.37 Å)", "Ga2": "8 Sc (4 at 2.87 and 4 at 2.91 Å), 1 Zn at 3.28 Å and 5 Ga (4 at 3.34 and 1 at 3.37 Å)"}, "lowest_mixture_of_other_formulas": [{"formula": "Sc3Ga2", "space_group": "I4/mcm", "share_of_atoms": 0.5, "formation_energy_eV_per_atom": -0.643, "structure_is_from": "the Materials Project"}, {"formula": "ScZnGa", "space_group": "P6_3mc", "share_of_atoms": 0.3, "formation_energy_eV_per_atom": -0.617, "structure_is_from": "our own calculations"}, {"formula": "ScGa", "space_group": "Cmcm", "share_of_atoms": 0.2, "formation_energy_eV_per_atom": -0.683, "structure_is_from": "the Materials Project"}], "energy_above_that_mixture_meV_per_atom": 45}, "notes_on_the_results": {"notes": ["The relaxed crystal is itself among the listed phases, one from Alexandria.", "No lower state came from starting with parallel or opposed spins. The first, coarse run had moments, which died in the relaxation."]}, "run_times": {"relaxation_and_ground_state": ["The learned potential PET-MAD, first guess at the structure, which DFT may not use (10 atoms): 16 s on 4 vCPUs (Intel Xeon).", "r²SCAN single point, 10 runs (10 atoms): from 9 s (256 k-points, light settings) to 34 s (256 k-points, spin-polarised, light settings) on 4 vCPUs (AMD EPYC), summing to 3.3 min.", "r²SCAN single point, 2 runs (20 atoms, 128 k-points, spin-polarised, light settings): 7 to 13 s each on 16 vCPUs (AMD EPYC).", "r²SCAN relaxation, 2 runs (10 atoms, 256 k-points, spin-polarised, 4 steps): 17 to 19 s each on 16 vCPUs (AMD EPYC).", "r²SCAN single point with band energies (10 atoms, 288 k-points, bands at 141 k-points): 10 s on 16 vCPUs (AMD EPYC).", "Together these used 32 vCPU-minutes."]}}